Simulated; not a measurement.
{"formula": "LaAgSnSe3", "space_group": "P2_1/m", "property": "Bader charges", "method": {"name": "r²SCAN+rVV10, with Bader's analysis of the density", "program": "our DFT code", "known_error": "In our tests on over 100 crystals, our DFT code's and VASP's mean charges of an element differed by 0.01 e in the median, and by about 0.3 e at most, in perchlorates, where our DFT code's match a calculation with all the electrons."}, "notes": ["Sites are numbered by element in the order of the structure's list, and are given only where an element's atoms differ by 0.05 e or more.", "A Bader charge is not an oxidation state: in a salt it's usually smaller, and in an alloy it also counts how the atoms share the space.", "Our own script averages the atoms' charges, and gives any maximum of the density on a bond between two like atoms of a non-metal or metalloid to those atoms.", "The values leave out spin–orbit coupling.", "The remaining notes are on the crystal's structure and ground state.", "r²SCAN+rVV10 puts Cu's and Ag's filled d levels too high, so such a compound's gap is typically 0.6 to 1.1 eV too narrow, and can close."], "values": {"mean_charges_e": {"Ag": 0.21, "La": 1.81, "Sn": 0.97, "Se": -1.0}, "charges_of_unlike_sites_e": {"Se1": -1.07, "Se2": -1.05, "Se3": -0.88}, "mean_basin_volumes_Å3": {"Ag": 19.5, "La": 22.2, "Sn": 23.1, "Se": 31.9}}, "structure": {"cell": {"a": 8.651, "b": 4.12, "c": 9.221, "beta": 102.32}, "sites": [["Ag", "2e", 0.0921, 0.25, 0.0822], ["La", "2e", 0.1768, 0.25, 0.7271], ["Sn", "2e", 0.663, 0.25, 0.6589], ["Se", "2e", 0.0909, 0.25, 0.3749], ["Se", "2e", 0.5882, 0.25, 0.3481], ["Se", "2e", 0.7578, 0.25, 0.0211]], "relaxed_in": "r²SCAN+rVV10", "starting_structure": "a calculated one from the Alexandria database"}, "ground_state": {"method": "r²SCAN+rVV10", "program": "our DFT code", "energy_above_hull_meV_per_atom": 82, "magnetic_order": "none"}, "run_times": {"this_property": ["Our DFT code, r²SCAN+rVV10 single point with Bader charges (12 atoms, 120 k-points): 19 s on 16 vCPUs (AMD EPYC)."]}}